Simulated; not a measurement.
{"material": "HfO2 with Ba on 6.25% of the cation sites and compensating vacancies on 3.12% of the O sites, as a (111) film at +2% biaxial strain", "series": ["HfO2 with n Ba on cation sites and n anion vacancies, in a cell of 32 formula units, as a (111) film at +2% strain: the number n changes", "Fluorite oxides with 2 Ba on cation sites and 2 anion vacancies, in a cell of 32 formula units, as a (111) film at +2% strain: the host changes", "HfO2 with 2 X on cation sites and 2 anion vacancies, in a cell of 32 formula units, as a (111) film at +2% strain: the element X changes", "HfO2 with 2 Ba on cation sites and 2 anion vacancies, in a cell of 32 formula units, as a (111) film: the strain changes"], "method": "Plane-wave PAW DFT in our DFT code, with static nuclei, in a neutral periodic cell of 32 formula units, Hf30Ba2O62. Structures were searched with the learned potential PET-MAD, which also proposed the steps, and relaxed on r²SCAN+rVV10's forces at the k-point (¼, ¼, ¼). Values in r²SCAN, PBEsol and LDA are each relaxed again in that functional, on its own lattice, and HSE06's are single points on the r²SCAN+rVV10 structures. Energies, gaps and charges are taken on four k-points that include Γ, after a search for lower electronic states, which also tries spin in the main method, and in the others if the gap is narrow. A gap is between the last filled and the first empty level there, a defect's included. The smooth cutoff is centred at 570 eV, or 510 eV in HSE06. The film is a bulk cell with no surfaces, whose plane is held at this strain from the same composition's stress-free polar phase (positive is tensile). It can stretch and shear out of that plane. The polar phase's long axis is a, its polar and spacer layers alternate along b, and its polar axis is c. Space groups are those of the pure oxides. The starting state was tested for a plateau by relaxing its atoms further, towards 0.001 eV/Å, and then its cell if they moved, and any fall of over 0.5 meV per formula unit was kept. The reversed states and any minimum on a route weren't tested so. The cations are in one fixed quasi-random arrangement. Coordinations are Hoppe's effective ones, with their weighted bond lengths. The dopants' and vacancies' sites aren't searched again in the reversed state, so it can differ in energy. Uniform reversal is a climbing elastic band on which the rows of anions along c are held in step, as is the ions' net shift along a and b. The atoms are otherwise free. A barrier is its top over the starting state. That top wasn't tested for a second unstable direction, so a lower way may lie beside it. The polarisation is half the charge that a reversal moves along c, by Berry phases. Those phases, and the images' and the reversed state's energies, are at (¼, ¼, ¼). The steepest slope is the field along c at which the band's own path would run downhill throughout. Nothing is relaxed in a field, so it only estimates the intrinsic coercive field. Real films switch by nuclei and moving walls, at lower fields. The free path holds no atoms, and its barrier depends on the cell's size. It was searched with PET-MAD, on which its way between the saddles rests. The other methods have only the saddle that is highest in the main one.", "known_errors": ["The checks against measurements give mean differences, for r²SCAN+rVV10 unless another method is named. Our marks were set beforehand. A value's is in brackets, and changes between compositions or stresses have to be within 50% of their size, with 80% going the right way.", "The polarisation by the tetragonal route, against spontaneous ones inferred from Y-doped HfO2 films: 12% off on 3 values (mark 20%). This met our marks.", "That polarisation, against √3 times the remanent one of (111) HfO2 films with Ce, Y or Zr: 2.1 times as large on 5 values (mark 20%); the changes are 46% off; 2 of 2 go the right way. This missed our marks. A remanent value counts only the part of a film that is polar and switches.", "The steepest slope of a uniform reversal's energy against its polarisation, on the route where it's least, against the coercive fields along c of (111) HfO2 films with Ce, Y or Zr: 7.7 times as large on 5 values (mark 50%). This missed our marks. Films switch by nuclei and moving walls.", "Barriers have no measured values. Other dopants weren't checked, nor the effects of vacancies or strain.", "VASP's r²SCAN+rVV10 differs by 4% on 22 barriers (of 74 meV per formula unit on average).", "In undoped crystals, on 24 barriers (of 106 meV per formula unit on average), the differences from the RPA are 5% for r²SCAN+rVV10, 7% for r²SCAN, 5% for PBEsol, 9% for LDA and 12% for HSE06.", "The free path is searched twice, the second time harder, and the lower sound one is kept. ", "Our DFT code warns that the Berry phases' mesh is coarse, but 2×2×4 k-points changed 15 polarisations by 0.3% at most.", "Another quasi-random arrangement of the dopants changed 48 uniform barriers by 11% on average, and 37 meV per formula unit at most."], "starting_state": {"r²SCAN+rVV10": {"a_b_c_A": [5.28, 5.06, 5.141], "angles_deg": [91.3, 91.9, 91.8], "volume_per_cation_site_A3": 34.3, "by_element": {"Ba": {"coordination": 7.3, "bond_A": 2.638, "bader_charge_e": 1.54}, "Hf": {"coordination": 6.4, "bond_A": 2.128, "bader_charge_e": 2.72}, "O": {"coordination": 3.2, "bond_A": 2.131, "bader_charge_e": -1.37}}, "mean_anion_shifts_from_fluorite_A": {"tetragonal_along_a": 0.344, "polar_along_c": 0.217, "antipolar_along_c": 0.216}, "mean_stress_in_the_plane_GPa": 3.1}, "gap_eV": {"r²SCAN+rVV10": 4.44, "HSE06": 5.54}}, "uniform_reversal": {"by the tetragonal structure": {"motion": "The threefold oxygens go back through their fluorite sites, and the same layers end polar.", "no_band_to_a_reversed_state": "In r²SCAN+rVV10 the reversed state relaxed to a structure nearer to the tetragonal phase. It ended 0.35 Å rms from the pure tetragonal phase, with 2 atoms over 0.7 Å from its sites, and 16% of the way to the monoclinic phase.", "r²SCAN+rVV10": {"tetragonal_minimum": "a distorted one, in which only 36% of the Hf and Zr that could have eight bonds keep them", "anions'_mean_travel_against_the_cations_A": 0.205, "effective_charge_of_an_anion_over_that_travel_e": -1.97, "images": {"charge_switched_uC_per_cm2": [0.0, 5.2, 10.8, 16.7, 23.2, 30.4, 36.4], "largest_force_left_eV_per_A": 0.04}}, "top": {"r²SCAN+rVV10": {"a_b_c_A": [5.268, 5.094, 5.11], "angles_deg": [91.3, 92.4, 91.5], "volume_per_cation_site_A3": 34.23, "by_element": {"Ba": {"coordination": 7.5, "bond_A": 2.606, "bader_charge_e": 1.53}, "Hf": {"coordination": 6.2, "bond_A": 2.118, "bader_charge_e": 2.72}, "O": {"coordination": 3.1, "bond_A": 2.123, "bader_charge_e": -1.37}}, "mean_anion_shifts_from_fluorite_A": {"tetragonal_along_a": 0.315, "polar_along_c": 0.085, "antipolar_along_c": 0.105}, "mean_stress_in_the_plane_GPa": 0.8}, "gap_eV": {"r²SCAN+rVV10": 4.73, "HSE06": 5.86}}}, "with the layers changing roles": {"motion": "The spacer layers turn polar as the polar ones turn into spacers. Halfway is the Pbcn structure, or the tetragonal one where the antipolar shift vanishes.", "no_band_to_a_reversed_state": "In r²SCAN+rVV10 the reversed state distorted past our own limits for counting it as that phase, or changed its variant. It ended 0.40 Å rms from the pure polar phase, with 7 atoms over 0.7 Å from its sites, and 33% of the way to the monoclinic phase."}, "across the cation planes": {"motion": "The threefold oxygens go on through a plane of cations, by the Pbcm structure. That moves charge the opposite way to the other two routes.", "polarisation_uC_per_cm2": {"r²SCAN+rVV10": 70.5, "r²SCAN": 72.8, "PBEsol": 71.5, "LDA": 71.0}, "steepest_slope_as_a_field_there_and_back_MV_per_cm": {"r²SCAN+rVV10": [16.1, 16.5], "r²SCAN": [16.3, 16.8], "PBEsol": [16.0, 16.3], "LDA": [17.0, 17.4]}, "r²SCAN+rVV10": {"polarisation_normal_to_the_film_uC_per_cm2": 39.6, "anions'_mean_travel_against_the_cations_A": 0.763, "effective_charge_of_an_anion_over_that_travel_e": -2.04, "images": {"charge_switched_uC_per_cm2": [0.0, 6.5, 15.3, 27.3, 40.6, 56.2, 74.6, 96.8, 116.2, 131.5, 140.9], "largest_force_left_eV_per_A": 0.05}}, "top": {"r²SCAN+rVV10": {"a_b_c_A": [5.358, 4.997, 5.1], "angles_deg": [92.6, 91.4, 91.6], "volume_per_cation_site_A3": 34.08, "by_element": {"Ba": {"coordination": 7.3, "bond_A": 2.655, "bader_charge_e": 1.54}, "Hf": {"coordination": 6.0, "bond_A": 2.12, "bader_charge_e": 2.71}, "O": {"coordination": 3.0, "bond_A": 2.114, "bader_charge_e": -1.36}}, "mean_anion_shifts_from_fluorite_A": {"tetragonal_along_a": 0.347, "polar_along_c": 0.62, "antipolar_along_c": 0.609}, "mean_stress_in_the_plane_GPa": 6.1}, "gap_eV": {"r²SCAN+rVV10": 3.99, "HSE06": 5.04}}}}, "r²SCAN+rVV10_structure_at_the_top_across_the_cation_planes": {"cell_A": [[10.712, -0.236, -0.214], [-0.056, 9.991, -0.214], [-0.056, -0.236, 10.197]], "fractional_positions": {"Ba": "0.9937 0.9750 0.9667; 0.2516 0.4669 0.2154", "Hf": "0.0169 0.0090 0.4790; 0.9815 0.2376 0.2473; 0.9779 0.2460 0.7258; 0.0132 0.5250 0.9508; 0.0219 0.5071 0.4649; 0.9940 0.7251 0.2301; 0.9868 0.7410 0.7032; 0.2358 0.0109 0.2132; 0.2333 0.0173 0.7115; 0.2532 0.2390 0.9624; 0.2660 0.2345 0.4881; 0.2323 0.5052 0.7197; 0.2685 0.7428 0.9791; 0.2678 0.7441 0.4791; 0.5122 0.0199 0.9746; 0.5207 0.0133 0.4745; 0.5023 0.2314 0.2356; 0.4894 0.2334 0.7235; 0.5080 0.5196 0.9770; 0.5117 0.5195 0.4769; 0.4827 0.7444 0.2431; 0.4784 0.7484 0.7355; 0.7400 0.0150 0.2078; 0.7362 0.0128 0.7116; 0.7644 0.2443 0.9701; 0.7685 0.2540 0.4785; 0.7350 0.5107 0.2276; 0.7284 0.5155 0.7177; 0.7497 0.7360 0.9881; 0.7611 0.7333 0.4840", "O": "0.1404 0.1926 0.1113; 0.1306 0.1489 0.3499; 0.1216 0.1542 0.5977; 0.1241 0.1490 0.8362; 0.0302 0.4273 0.2635; 0.1916 0.4161 0.4877; 0.0488 0.4350 0.7172; 0.1829 0.4251 0.9311; 0.1129 0.6557 0.0890; 0.1235 0.6589 0.3577; 0.1288 0.6455 0.5969; 0.1189 0.6761 0.8456; 0.0632 0.9130 0.2182; 0.1931 0.9270 0.4724; 0.0639 0.9236 0.6922; 0.2188 0.9293 0.9998; 0.3831 0.1107 0.1043; 0.3750 0.1073 0.3483; 0.3799 0.0998 0.5973; 0.3741 0.1086 0.8504; 0.4321 0.3351 0.4464; 0.3124 0.3233 0.7119; 0.4135 0.3508 0.0209; 0.3889 0.6312 0.0954; 0.3855 0.6118 0.3604; 0.3768 0.6036 0.6044; 0.3675 0.5985 0.8500; 0.3144 0.8360 0.2417; 0.4457 0.8324 0.4715; 0.3068 0.8345 0.7135; 0.4465 0.8331 0.9404; 0.6261 0.1574 0.1008; 0.6311 0.1416 0.3503; 0.6233 0.1579 0.5965; 0.6167 0.1493 0.8506; 0.5541 0.4242 0.2305; 0.6856 0.4311 0.4865; 0.5538 0.4203 0.7154; 0.6781 0.4204 0.9733; 0.6238 0.6495 0.1029; 0.6301 0.6508 0.3497; 0.6237 0.6581 0.6059; 0.6202 0.6498 0.8514; 0.5645 0.9227 0.2110; 0.6935 0.9186 0.4851; 0.5599 0.9263 0.7058; 0.6942 0.9285 0.9821; 0.8654 0.1351 0.1049; 0.8779 0.0860 0.3481; 0.8752 0.1014 0.5962; 0.8538 0.1232 0.8370; 0.7982 0.3302 0.2685; 0.9480 0.3192 0.4813; 0.8042 0.3361 0.6991; 0.9318 0.3436 0.9472; 0.8731 0.5952 0.0990; 0.8684 0.6115 0.3529; 0.8698 0.5998 0.6004; 0.8702 0.6213 0.8533; 0.8256 0.8353 0.1776; 0.9358 0.8253 0.4993; 0.8260 0.8468 0.7606"}}, "notes_on_the_results": {"doubts": ["In LDA no saddle was found near the free path's top, so it has no value there."]}, "run_times": ["tighter r²SCAN+rVV10 relaxations of the phases in our DFT code, 7 runs (94 atoms): 53 to 115 s each on 8 vCPUs (AMD EPYC, AMD EPYC 9755).", "one route's r²SCAN+rVV10 relaxations and elastic bands in our DFT code, with starts and steps from PET-MAD, 3 runs (94 atoms): 376 to 1,123 s each on 8 vCPUs (AMD EPYC 9755).", "a search for paths with PET-MAD, and its r²SCAN+rVV10 saddles in our DFT code, 2 runs (94 atoms): 894 to 1,119 s each on 16 vCPUs (AMD EPYC 9755).", "r²SCAN+rVV10 single points in our DFT code, with a search for lower electronic states and Bader charges (94 atoms): 2,082 s on 8 vCPUs (AMD EPYC 9755).", "the phases, bands and saddle relaxed again in r²SCAN, in our DFT code, with steps from PET-MAD (94 atoms): 1,357 s on 8 vCPUs (AMD EPYC 9755).", "tighter r²SCAN relaxations of the phases in our DFT code (94 atoms): 521 s on 8 vCPUs (AMD EPYC 9755).", "r²SCAN single points in our DFT code, with a search for lower electronic states (94 atoms): 1,187 s on 8 vCPUs (AMD EPYC 9755).", "the phases, bands and saddle relaxed again in PBEsol, in our DFT code, with steps from PET-MAD (94 atoms): 1,200 s on 8 vCPUs (AMD EPYC 9755).", "tighter PBEsol relaxations of the phases in our DFT code (94 atoms): 370 s on 8 vCPUs (AMD EPYC 9755).", "PBEsol single points in our DFT code, with a search for lower electronic states (94 atoms): 256 s on 8 vCPUs (AMD EPYC 9755).", "the phases, bands and saddle relaxed again in LDA, in our DFT code, with steps from PET-MAD (94 atoms): 1,290 s on 8 vCPUs (AMD EPYC 9755).", "tighter LDA relaxations of the phases in our DFT code (94 atoms): 287 s on 8 vCPUs (AMD EPYC 9755).", "LDA single points in our DFT code, with a search for lower electronic states (94 atoms): 198 s on 8 vCPUs (AMD EPYC 9755).", "HSE06 single points in our DFT code, with a search for lower electronic states (94 atoms): 82 s on one H100.", "r²SCAN+rVV10 single points in our DFT code, with a search for lower electronic states and Berry phases (94 atoms): 1,454 s on 8 vCPUs (AMD EPYC 9755).", "r²SCAN single points in our DFT code, with a search for lower electronic states and Berry phases (94 atoms): 818 s on 8 vCPUs (AMD EPYC 9755).", "PBEsol single points in our DFT code, with a search for lower electronic states and Berry phases (94 atoms): 219 s on 8 vCPUs (AMD EPYC 9755).", "LDA single points in our DFT code, with a search for lower electronic states and Berry phases (94 atoms): 245 s on 8 vCPUs (AMD EPYC 9755)."]}